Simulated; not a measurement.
{"formula": "Y2Ta4Zn3N3", "space_group": "C2/c", "property": "electric field gradients and quadrupole couplings", "method": {"name": "r²SCAN", "program": "dft", "known_error": "In our tests on 74 crystals, 83 quadrupole couplings of various elements lay typically 10% from the measured ones, and within 25% four times in five, though small ones can be far off."}, "notes": ["The gradients are for atoms at rest. Vzz is the tensor's principal value of largest size. A coupling is the size of eQVzz/h, for the isotope's tabulated quadrupole moment Q (Stone, IAEA, INDC(NDS)-0833, 2021). A site's number counts its element's sites in the structure's order.", "Spin–orbit coupling is left out, which can move the gradients at and beside Ta. In our tests it moved some heavy elements' by next to nothing, and Bi's in Bi₂Se₃ by over half."], "structure": {"cell": {"a": 9.571, "b": 5.523, "c": 14.013, "beta": 103.35}, "sites": [["Y", "8f", 0.0407, 0.0803, 0.883], ["Ta", "8f", 0.1103, 0.4093, 0.0802], ["Ta", "8f", 0.2264, 0.4196, 0.4199], ["Zn", "4e", 0, 0.4288, 0.25], ["Zn", "8f", 0.2451, 0.1595, 0.2511], ["N", "4c", 0.25, 0.25, 0], ["N", "8f", 0.0826, 0.2487, 0.5002]], "relaxed_in": "r²SCAN", "starting_structure": "a calculated one from the Open Quantum Materials Database"}, "values": {"sites": {"Y": {"Vzz_1e21_V_per_m2": 8.61, "asymmetry": 0.12}, "Ta1": {"Vzz_1e21_V_per_m2": -4.75, "asymmetry": 0.26, "isotope": "181Ta", "quadrupole_coupling_size_MHz": 364, "highest_NQR_line_MHz": 77.5}, "Ta2": {"Vzz_1e21_V_per_m2": -5.31, "asymmetry": 0.33, "isotope": "181Ta", "quadrupole_coupling_size_MHz": 407, "highest_NQR_line_MHz": 86.2}, "Zn1": {"Vzz_1e21_V_per_m2": -7.58, "asymmetry": 0.28, "isotope": "67Zn", "quadrupole_coupling_size_MHz": 22.4, "highest_NQR_line_MHz": 6.61}, "Zn2": {"Vzz_1e21_V_per_m2": -7.88, "asymmetry": 0.27, "isotope": "67Zn", "quadrupole_coupling_size_MHz": 23.2, "highest_NQR_line_MHz": 6.87}, "N1": {"Vzz_1e21_V_per_m2": 0.55, "asymmetry": 0.11, "Vzz_axis": "at 78° to its shortest bond (to Ta)", "isotope": "14N", "quadrupole_coupling_size_MHz": 0.273, "highest_NQR_line_MHz": 0.212}, "N2": {"Vzz_1e21_V_per_m2": -0.68, "asymmetry": 0.08, "Vzz_axis": "at 19° to its shortest bond (to Ta)", "isotope": "14N", "quadrupole_coupling_size_MHz": 0.334, "highest_NQR_line_MHz": 0.257}}}, "ground_state": {"method": "r²SCAN", "program": "dft", "energy_above_hull_meV_per_atom": 148, "magnetic_order": "none"}, "notes_on_the_results": {"notes": ["By Löwdin's projections, N1's p orbital along the axis of Vzz holds 1.38 electrons, and the two across it 1.39 each on average; N2's p orbital along the axis of Vzz holds 1.39 electrons, and the two across it 1.38 each on average. These counts move charge from anions to cations, so they compare only between sites with like neighbours, and to about 0.03 electron. In our tests an imbalance of under 0.2 electron followed the gradient poorly.", "At Y, Ta1, Ta2, Zn1 and Zn2, a coarser mesh of k-points may change the gradient by up to a quarter, or by 0.04 × 10²¹ V/m² where it is small."]}, "run_times": {"this_property": ["r²SCAN single point with electric field gradients, 2 runs (24 atoms): 45 s (243 k-points) and 80 s (576 k-points) on 16 vCPUs (Intel Xeon).", "r²SCAN single point (24 atoms, 243 k-points, spin-polarised): 3.9 min on 16 vCPUs (Intel Xeon).", "Together these used 95 vCPU-minutes."]}}